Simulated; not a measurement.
{"formula": "AlNbO4", "space_group": "C2/m", "property": "point defect", "of": {"defect": "interstitial Nb"}, "method": {"name": "DD-RSH-CAM supercell at one k-point, with the atoms held where r²SCAN left them after a search in PBEsol, and corrected for its size", "program": "VASP 6.6.1, with our DFT code for the band gap and the permittivities, and pydefect 0.10.1 for the correction"}, "notes": ["Charges from +5 to −1 were calculated, in a supercell of 96 atoms whose images lie 10.0 Å apart. There, at one mean-value k-point, away from Γ, VASP relaxed 18 defect structures with PBEsol, and then, with r²SCAN, the best at each charge that the defect held. A relaxation stops, often at its first step in the second functional, once it is predicted to gain under 4 meV more in the first or 8 meV in the second, and that gain is counted. One that runs out of steps may have up to 50 meV left. The size correction (after Kumagai and Oba) uses a static permittivity of 8.0 to 14.4 by axis.", "VASP then ran DD-RSH-CAM on six of the defect's structures and on the perfect cell, with the atoms held. Those are the states that were stable in r²SCAN or might become so, with any other spin that lay lowest in PBEsol but that neither of the two could hold, and the hybrid hasn't tested any other charge. The valence-band top is the perfect cell's highest level, moved by r²SCAN's step from its k-point to the true top, and the gap of 6.2 eV is DD-RSH-CAM's by our DFT code. DD-RSH-CAM's share of exact exchange falls from 100% at short range to 26% at long range, which is the inverse of the crystal's electronic permittivity, and is half way between at 0.3 Å. Where a band edge is made of d levels whose shell isn't full, DD-RSH-CAM's gap can be far too wide: by 1 to 3 eV in the monoxides from MnO to NiO (Liu et al., 2020, J. Phys.: Condens. Matter 32, 015502). In our tests it is 0.7 eV too wide in TiO₂, whose shell is empty, and in LiCoO₂, whose cobalt has no moment, it is 6.5 eV where HSE06 gives 4.2.", "Each charge's spin was chosen at a k-point that splits degenerate levels, and in PBEsol unless another came close there, so a higher one may be the true one. Only its likeliest places were calculated, so a lower one may have been missed. Only the nearest neighbours are listed, so longer bonds may be left out.", "The remaining notes are on the crystal's structure and ground state.", "A crystal with this formula and space group has been made, but this one began from another, predicted structure, and needn't have the same arrangement of atoms.", "In a wide-gap oxide of Ti, V, Nb, Ta, Mo or W, the gap in r²SCAN is typically 0 to 15% below the measured edge of absorption, by our tests."], "caution": "Some of these results are doubtful; see the notes after them.", "structure": {"cell": {"a": 11.828, "b": 3.769, "c": 6.611, "beta": 105.91}, "sites": [["Al", "4i", 0.0994, 0, 0.1814], ["Nb", "4i", 0.1905, 0, 0.7521], ["O", "4i", 0.0624, 0, 0.8778], ["O", "4i", 0.1291, 0, 0.4748], ["O", "4i", 0.2659, 0, 0.1721], ["O", "4i", 0.3651, 0, 0.8056]], "relaxed_in": "r²SCAN", "starting_structure": "a calculated one from the Materials Project"}, "values": {"host_band_gap_eV": 6.23, "stable_charges": [5, 4, 3, 2, 1, 0], "transition_levels": [{"charges": "+5/+4", "above_valence_band_eV": 2.79, "below_conduction_band_eV": 3.44}, {"charges": "+4/+3", "above_valence_band_eV": 2.94, "below_conduction_band_eV": 3.28}, {"charges": "+3/+2", "above_valence_band_eV": 3.91, "below_conduction_band_eV": 2.32}, {"charges": "+2/+1", "above_valence_band_eV": 4.85, "below_conduction_band_eV": 1.38}, {"charges": "+1/0", "above_valence_band_eV": 5.12, "below_conduction_band_eV": 1.11}]}, "ground_state": {"method": "r²SCAN", "program": "our DFT code", "energy_above_hull_meV_per_atom": 51, "magnetic_order": "none"}, "notes_on_the_results": {"notes": ["As the Fermi level rises through the gap, the defect's charge goes from +5 to +4, then +3, then +2, then +1, then 0. (+5/+4) lies 2.79 eV above the valence-band top and 3.44 eV below the conduction-band bottom. (+4/+3) lies 2.94 eV above the valence-band top and 3.28 eV below the conduction-band bottom. (+3/+2) lies 3.91 eV above the valence-band top and 2.32 eV below the conduction-band bottom. (+2/+1) lies 4.85 eV above the valence-band top and 1.38 eV below the conduction-band bottom. (+1/0) lies 5.12 eV above the valence-band top and 1.11 eV below the conduction-band bottom. No negative state was found to be stable in the gap.", "Counting from the valence-band top, the study from r²SCAN's energies, in HSE06's gap of 4.7 eV, has (+5/+4) at 1.74 eV; (+4/+3) at 2.08 eV; (+3/+2) at 2.76 eV; (+2/+1) at 3.58 eV; (+1/0) at 4.37 eV. That puts (+5/+4) 2.93 eV, (+4/+3) 2.59 eV, (+3/+2) 1.91 eV, (+2/+1) 1.09 eV and (+1/0) 0.30 eV below HSE06's conduction-band bottom.", "At a charge of +3, with two unpaired electrons and 82% of the atoms' spin on one Nb, it has 6 O at 2.01 to 2.25 Å. At a charge of +2, with one unpaired electron and 80% of the atoms' spin on one Nb, it has 6 O at 2.06 to 2.32 Å. At a charge of +4, with one unpaired electron and 91% of the atoms' spin on one Nb, it has 8 O at 2.02 to 2.46 Å. At a charge of +1, it has 6 O at 2.12 to 2.37 Å. At a charge of +5, it has 4 O at 1.80 to 2.15 Å, and one Al atom has moved 1.9 Å away from it.", "At a charge of +5, DD-RSH-CAM leaves a force of 1.5 eV/Å, net of any in the perfect cell, on an atom, so that state might gain up to some tenths of an eV by relaxing.", "Where Nb has a partly filled d or f shell, its levels are less sure, since its structures and spins come from semilocal functionals, and a hybrid too can misplace such a shell. At a charge of +5 the correction for the cell's size is 4.0 eV. It takes the charge as a point, and hasn't been tested here at so high a charge, so what rests on that state is less sure than usual.", "The charge +4 is stable by only 0.07 eV, which is within this method's error, so it may not be stable at all.", "The remaining notes are on the crystal's structure and ground state.", "The crystal lies 51 meV per atom above another structure of this formula, one from the Materials Project in space group C2/m too but with its atoms arranged differently."], "on_the_method": {"known_error": "This sort of defect wasn't checked systematically, but donors' levels deeper than 0.1 eV were 0.4 eV from measured ones on average, and anion vacancies' 0.2 eV."}}, "run_times": {"this_property": ["Our DFT code, r²SCAN DFPT permittivity and Born charges with their ground state (12 atoms, 72 k-points, further k-points of its own for the field's response): 9 s on 16 vCPUs (AMD EPYC).", "Our DFT code, RPA@r²SCAN dielectric matrix at one q-point with its ground state (12 atoms, 4 k-points, 1,272 empty bands, 150 eV screening cutoff): 21 s on 16 vCPUs (Intel Xeon).", "Our DFT code, DD-RSH-CAM single point (12 atoms, 36 k-points): 22 s on 16 vCPUs (Intel Xeon).", "Our DFT code, DD-RSH-CAM's screened stand-in single point with band energies (12 atoms, 36 k-points, bands at 4 k-points): 47 s on 16 vCPUs (Intel Xeon).", "Our DFT code, r²SCAN single point (12 atoms, 72 k-points): 9 s on 4 vCPUs (AMD EPYC).", "Our DFT code, HSE06 single point with band energies (12 atoms, 36 k-points, bands at 4 k-points): 29 s on 16 vCPUs (AMD EPYC).", "Our DFT code, r²SCAN single point with band energies (12 atoms, 128 k-points, bands at 4 k-points): 12 s on 4 vCPUs (AMD EPYC).", "Our DFT code, r²SCAN DFPT Γ-point phonons, permittivity and Born charges with their ground state (12 atoms, 72 k-points, further k-points of its own for the field's response): 18 s on 16 vCPUs (AMD EPYC).", "pydefect, finite-size charge corrections, 26 runs: 2 to 3 s each on 4 vCPUs, summing to 66 s.", "Its runs, timed or not, include those on the perfect crystal, and the semilocal search for the defect's structures."]}}